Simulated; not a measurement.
{"formula": "Ba5Bi3O11", "space_group": "Amm2", "property": "Bader charges", "method": {"name": "r²SCAN, with Bader's analysis of the density", "program": "our DFT code", "known_error": "In our tests on over 100 crystals, our DFT code's and VASP's mean charges of an element differed by 0.01 e in the median, and by about 0.3 e at most, in perchlorates, where our DFT code's match a calculation with all the electrons."}, "notes": ["Sites are numbered by element in the order of the structure's list, and are given only where an element's atoms differ by 0.05 e or more.", "A Bader charge is not an oxidation state: in a salt it's usually smaller, and in an alloy it also counts how the atoms share the space.", "Our own script averages the atoms' charges, and gives any maximum of the density on a bond between two like atoms of a non-metal or metalloid to those atoms.", "Electrons between the atoms, as in an electride, count as an atom's unless the density has a maximum there.", "The values leave out spin–orbit coupling.", "The remaining notes are on the crystal's structure and ground state.", "Without a U, r²SCAN can turn an insulating oxide or halide with moments into a metal.", "r²SCAN can give a metal moments that are too large, or that the real one lacks, and can choose the wrong order."], "caution": "The crystal's structure or ground state is in some doubt; see the notes after the results.", "values": {"mean_charges_e": {"Ba": 1.57, "Bi": 2.16, "O": -1.31}, "charges_of_unlike_sites_e": {"Ba1": 1.52, "Ba2": 1.59, "Bi1": 2.0, "Bi2": 2.49, "Bi3": 1.99, "O1": -1.26, "O2": -1.31, "O3": -1.31, "O4": -1.32, "O5": -1.31, "O6": -1.3, "O7": -1.31}, "mean_basin_volumes_Å3": {"Ba": 25.6, "Bi": 15.7, "O": 16.0}}, "structure": {"cell": {"a": 9.127, "b": 8.747, "c": 8.791}, "sites": [["Ba", "2a", 0, 0, 0], ["Ba", "8f", 0.2741, 0.2527, 0.2702], ["Bi", "2a", 0, 0, 0.4893], ["Bi", "2b", 0.5, 0, 0.0188], ["Bi", "2b", 0.5, 0, 0.5112], ["O", "2a", 0, 0, 0.7257], ["O", "2b", 0.5, 0, 0.2585], ["O", "2b", 0.5, 0, 0.7769], ["O", "4c", 0.25, 0, 0.4856], ["O", "4c", 0.2698, 0, 0.0279], ["O", "4d", 0, 0.2136, 0.3656], ["O", "4e", 0.5, 0.2415, 0.0106]], "relaxed_in": "r²SCAN", "starting_structure": "a calculated one from the Alexandria database"}, "ground_state": {"method": "r²SCAN", "program": "our DFT code", "energy_above_hull_meV_per_atom": 75, "magnetic_order": "antiferromagnetic"}, "notes_on_the_results": {"notes": ["The remaining notes are on the crystal's structure and ground state.", "By the formula's charges, its Bi has a partly filled s shell, so in the real crystal those ions may split into two valences, and have no moments. In our tests the lowest forms of BaBiO₃, SrBiO₃ and BiO₂ had two Bi sites and no moments."]}, "run_times": {"this_property": ["Our DFT code, r²SCAN single point with Bader charges (38 atoms, 128 k-points, spin-polarised): 1.7 min on 16 vCPUs (AMD EPYC)."]}}